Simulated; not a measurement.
{"formula": "FeRu3Al4", "space_group": "I4/mmm", "property": "plasma frequency and Fermi velocity", "method": {"name": "r²SCAN", "program": "The DFT code and BoltzTraP2 26.3.1", "known_error": "In our tests on 28 metals, its plasma frequencies missed the measured ones by 13% in the median and were mostly too high, most of all in the magnets Fe and FeSn, at 1.7 and 2.6 times the measured."}, "notes": ["BoltzTraP2 interpolated the bands from 2018 irreducible k-points. The sums over the Fermi surface are at 300 K, without spin–orbit coupling, averaged over magnetic domains. The plasma frequency is Drude's, unscreened. All electrons are taken to have one mean free path λ, which isn't calculated. Correlations that make electrons heavier are left out.", "These are the figures of the magnetic order that is given, and can change much with that order.", "The remaining notes are on the crystal's structure and ground state.", "r²SCAN puts the magnetic metals Cr, Fe and Co too low in energy beside many of their compounds, so one that has been made can seem unstable, most of all where that element is among its competing phases.", "r²SCAN can give a metal moments that are too large, or that the real one lacks, and can choose the wrong order."], "values": {"plasma_frequency_eV": 4.77, "rms_fermi_velocity_1e5_m_per_s": 6.39, "resistivity_times_mean_free_path_1e-16_ohm_m2": 14.2, "lowest_plasma_frequency_eV": 4.73, "highest_plasma_frequency_eV": 4.86, "resistivity_times_mean_free_path_along_best_axis_1e-16_ohm_m2": 13.8, "resistivity_times_mean_free_path_along_worst_axis_1e-16_ohm_m2": 14.5}, "structure": {"cell": {"a": 4.266, "c": 11.595}, "sites": [["Fe", "2a", 0, 0, 0], ["Ru", "2b", 0, 0, 0.5], ["Ru", "4e", 0, 0, 0.2436], ["Al", "8g", 0, 0.5, 0.1274]], "relaxed_in": "r²SCAN", "starting_structure": "a calculated one from the Alexandria database"}, "ground_state": {"method": "r²SCAN", "program": "dft", "energy_above_hull_meV_per_atom": 35, "magnetic_order": "antiferromagnetic"}, "notes_on_the_results": {"notes": ["The plasma frequency is 4.73 eV in the ab plane and 4.86 along c, with a root mean square of 4.77. On their own k-mesh, these sums have 0.28 states per eV and atom at the Fermi level.", "The resistivity times λ is 14.5 × 10⁻¹⁶ Ω m² in the ab plane and 13.8 along c, with a harmonic mean of 14.2."]}, "run_times": {"this_property": ["r²SCAN single point with band energies, 11 runs (16 atoms, 480 k-points, spin-polarised): from 37 s (bands at 109 k-points) to 76 s (bands at 320 k-points) on 16 vCPUs, summing to 10 min.", "BoltzTraP2, band interpolation and Boltzmann transport, 4 runs (16 atoms): from 6 s (16 bands, 109 irreducible k-points) to 25 s (18 bands, 2,018 irreducible k-points) on 4 vCPUs (AMD EPYC), summing to 49 s.", "Together these used 2.8 vCPU-hours."]}}